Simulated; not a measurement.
{"formula": "LaTaS4", "space_group": "I4_1/amd", "property": "refractive index and optical absorption", "method": {"name": "r²SCAN+rVV10 by independent particles, moved to HSE06's gap, without excitons, local fields, phonons or spin–orbit coupling", "program": "dft", "known_error": "In our tests on 54 crystals with direct gaps over 1.2 eV, it missed the refractive index measured below the gap by 3% on average, while Abbe numbers were about a quarter too high, and absorption near the edge was often only half the measured."}, "notes": ["r²SCAN+rVV10 misplaces the f levels of La, so the transitions from or to them are unreliable.", "The onsets share the error of HSE06's gap. In our tests on 150 semiconductors to which it gave 1 to 4 eV, HSE06 missed the measured gap by 0.3 eV on average, and was up to about 1 eV too narrow in ionic ones.", "The remaining notes are on the crystal's structure and ground state.", "The gap in r²SCAN+rVV10 is typically 20 to 30% too narrow, by our tests."], "values": {"refractive_index_at_long_wavelengths": 2.44, "electronic_permittivity": 5.96, "refractive_index_at_589_nm": 2.64, "refractive_index_at_589_nm_by_polarisation": {"across c": 2.56, "along c": 2.79}, "birefringence_at_long_wavelengths": 0.188, "birefringence_at_589_nm": 0.229, "abbe_number": null, "onset_of_direct_absorption_at_1_per_μm_eV": 2.98, "onset_above_band_gap_eV": 0.49, "onset_of_direct_absorption_at_10_per_μm_eV": 3.32, "direct_absorption_at_589_nm_per_μm": 0, "efficiency_of_an_ideal_solar_cell_0.5_μm_thick_by_direct_absorption_percent": 4.3}, "structure": {"origin_choice": 2, "cell": {"a": 9.308, "c": 7.774}, "sites": [["La", "4a", 0, 0.75, 0.125], ["Ta", "4b", 0, 0.25, 0.375], ["S", "16h", 0, 0.0616, 0.1924]], "relaxed_in": "r²SCAN+rVV10", "starting_structure": "a calculated one from the Alexandria database"}, "ground_state": {"method": "r²SCAN+rVV10", "program": "dft", "energy_above_hull_meV_per_atom": 68, "magnetic_order": "none"}, "notes_on_the_results": {"notes": ["Every transition is moved up by 0.55 eV, which makes the least direct gap 2.56 eV, as in HSE06. The band gap in HSE06 is 2.49 eV, and without phonons nothing is absorbed between the two.", "The transition across r²SCAN+rVV10's least direct gap, at Γ, is forbidden or nearly so: its Kane energy 2|p|²/m is under 0.01 eV. The first transition at that point whose mean Kane energy is 1 eV or more lies 0.43 eV higher.", "Direct absorption that is under 1 per μm, but can still matter in a thick piece, begins at the least direct gap of 2.56 eV.", "The polarisations' onsets lie close together: their spread, from where one reaches 1 per μm to where all do, is 0.03 eV.", "Up to 10 eV, the mean ε₂, smoothed, has peaks of 7.4 at 3.8 eV, 7.9 at 5.8 eV, 7.0 at 6.4 eV and 5.2 at 7.7 eV.", "The mean index rises by 0.1938 from 656 to 486 nm, for an Abbe number of 8.5, which doesn't count, since the crystal absorbs at or near those wavelengths.", "Sunlight (AM1.5G) offers 6.4 mA/cm² above the band gap of 2.49 eV, of which a film 500 nm thick on a mirror, with no reflection at its front, absorbs 2.2 by direct transitions. With only the radiative loss of a perfect absorber with that gap, a film's efficiency would be 4.3%."]}, "run_times": {"this_property": ["HSE06 single point with band energies (12 atoms, 3×3×3 k-mesh, bands at 3 k-points): 23 s on 16 vCPUs (AMD EPYC).", "r²SCAN+rVV10 single point with independent-particle optics, 2 runs (12 atoms, 45 k-points): 15 s (1 k-point for the optics, 57 empty bands) and 2.2 min (95 empty bands) on 4 vCPUs (AMD EPYC).", "Together these used 16 vCPU-minutes."]}}